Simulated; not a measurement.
{"formula": "Cs2CeHoSe4", "space_group": "P-3m1", "property": "magnetic ground state among collinear orders", "method": {"name": "r²SCAN+rVV10", "program": "our DFT code", "known_error": "On compounds of Ce, Yb and the actinides in our tests, it told rightly whether a magnet has a net moment or is an antiferromagnet in 29 of 41, and gave moments to 30 of 43 that have no magnetic order. Its competing phases and elements may have used any of our builds. Put on one zero, their energies agreed within 0.13 meV per atom in nine of ten, but about one magnetic run in fifty ended in another state."}, "notes": ["The moments are spins alone, and a site's is that within a sphere whose radius is about 0.4 of its atom's shortest bond.", "Ho is calculated as trivalent, with its 4f electrons held in the core, so their moment and levels are left out. Its PAW file is pslibrary's, regenerated with an added f projector that was set by agreement with VASP.", "r²SCAN leaves the 4f electron of trivalent Ce at the Fermi level, which can make an insulator a metal. A partly filled 4f shell has several states in r²SCAN, and a calculation can end in one that is up to 0.1 eV per atom above the lowest.", "Beside the open 4f shell of trivalent Ce, Eu or Yb, the gap in r²SCAN+rVV10 usually opens at the 4f levels, and was 4 to 8 times too narrow in our tests on five oxides.", "The moment on Ce is the spin alone, without the orbital moment, which opposes the spin and is usually larger."], "caution": "Some of these results are doubtful; see the notes after them.", "structure": {"cell": {"a": 4.288, "c": 16.623}, "sites": [["Cs", "2d", "1/3", "2/3", 0.2544], ["Ce", "1a", 0, 0, 0], ["Ho", "1b", 0, 0, 0.5], ["Se", "2d", "1/3", "2/3", 0.5903], ["Se", "2d", "1/3", "2/3", 0.9008]], "relaxed_in": "r²SCAN+rVV10", "starting_structure": "a calculated one from the Open Quantum Materials Database"}, "values": {"magnetic_order_without_the_4f_moments_of_Ho": "ferromagnetic", "kind_of_order_is_decided_in_this_method": false, "net_moment_without_the_4f_moments_of_Ho_μB_per_formula_unit": 1.0, "magnetisation_without_the_4f_moments_of_Ho_T": 0.044, "site_moments_without_the_4f_moments_of_Ho_μB": {"Ce": 1.0}, "list_of_orders": [{"order": "spins opposed in 2/3 of the Ce–Ce pairs at 4.29 Å, 1/3 at 7.43 Å and all at 16.62 Å", "energy_meV_per_magnetic_atom": -0.1}, {"order": "spins opposed in 2/3 of the Ce–Ce pairs at 4.29 Å, 2/3 at 7.43 Å and none at 16.62 Å", "energy_meV_per_magnetic_atom": 0.0}, {"order": "spins opposed in none of the Ce–Ce pairs at 4.29 Å, none at 7.43 Å and all at 16.62 Å", "energy_meV_per_magnetic_atom": 0.0}, {"order": "parallel spins", "energy_meV_per_magnetic_atom": 0}]}, "ground_state": {"method": "r²SCAN+rVV10", "program": "our DFT code", "energy_above_hull_meV_per_atom": 9}, "notes_on_the_results": {"notes": ["By their coarse meshes of k-points, the list's energies can be several meV off.", "The magnetic order is undecided, since the lowest states are too close to rank with confidence. One of them has opposed spins and no net moment, and the values are for another.", "No state is clearly lower than this one, of those found from six collinear starts. The list's distances and energies, per Ce, are from rougher runs with fewer k-points, on the structure relaxed from parallel spins. With the full k-points, and relaxed only where that promised a gain, the best other state lies 0.2 meV per Ce lower. That is so slight that parallel spins are shown by convention. The gap depends on the order: in r²SCAN+rVV10 and on the same k-points, another state, with opposed spins and no net moment, has a gap that is 0.06 eV wider. The list leaves out further states, from 0.0 up."]}}